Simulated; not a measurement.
{"film": "amorphous In–Ga–Zn oxide (In:Ga:Zn = 1:3:2)", "defect": "one added H", "method": "Plane-wave PAW DFT in VASP 6.6.1, with the potentials In_d, Ga_d_GW, Zn, O and H, at 450 eV, in a periodic amorphous cell of about 72 metal atoms, made self-consistent at the one k-point (¼, ¼, ¼). Each run begins with a rough one in PBEsol, which in a charged cell gives a BRMIX warning, as it starts from neutral atoms. Every run is a single point at a structure that r²SCAN relaxed in our DFT code, in a cell that a learned potential had quenched. A defect's structure is a minimum from a search about one site. It needn't be the lowest there, nor its charge the stable one. The cell has one defect for about 100 O, and a uniform background cancels any charge. Its O are matched to the perfect film's by the least movement, which also names any vacant site, and a distance from the defect is from the nearest of that site and its H. r²SCAN and LAK are meta-GGAs, and HSE06 is a screened hybrid. A quadrupole coupling, as NMR sees it, is C_Q = eQV_zz/h, where V_zz is the largest principal value in size of the electric field gradient at the nucleus, with the atoms at rest and no spin. η is that tensor's asymmetry, from 0 to 1, and near 1 the sign of C_Q means little. Q is 2.85783 for ²H, −25.58 for ¹⁷O, 772 for ¹¹⁵In, 107 for ⁷¹Ga and 122 for ⁶⁷Zn, in mb (Pyykkö, Mol. Phys. 116, 1328, 2018), the last good to 8%. The cores are frozen, so their polarisation is left out. The atoms described are any H, any hydroxyl's O, the nearest metal to any H on metal and, where electrons are trapped, the nearby metal or pair of metals whose spheres gain most s electrons in r²SCAN. Beside an H, those must also match the metals that hold the electrons in our DFT code. If that leaves no O or no metal, the most changed one is added, which is that within 4 Å whose 1s level the defect moves most, up or down. In, Ga and Zn count as bonded to O within 2.65, 2.35 and 2.5 Å, and to H within 2.45, 2.2 and 2.25, and H to O within 1.3.", "film's_making": "The film is modelled by 8 cubic, periodic and stoichiometric cells of 168 atoms, with no surface and no hydrogen of their own. A learned potential cooled each from a melt, at 10 K/ps from 1,900 to 700 K, at no pressure. r²SCAN relaxed the cells to zero pressure, though a cube keeps a shear stress of about 1 GPa, and aged them: it put a vacancy (neutral, and +2) or a proton at each O, or a hydride beside each metal atom, relaxed, undid that and relaxed again, and kept any form that was over 0.04 eV lower with no O–O or metal–metal bond. A wider search can still find lower ones. A sputtered or ALD film isn't made so, and its structure may differ.", "known_errors": "Against PySCF's r²SCAN with all electrons in 11 small molecules, the gradients at In, Ga and Zn were on average 10 to 12% too small with the usual potentials, and 2 to 4% with semicore ones, which free the next s and p shells. With either they were about 4% too small at O, and 3% too large at H. In four cells of amorphous InGaZnO₄, semicore potentials raised In's by 10%, Ga's by 9% and Zn's by 4%. No value here is corrected for that. In five defects' cells with the usual potentials, a cutoff of 600 eV or four k-points moved an element's in r²SCAN by under 1% on average. No larger cell was tried, and no second code has repeated a film.", "lab_check": "Against seven measured couplings of Zn, Ga and O in crystalline oxides and hydroxides, r²SCAN's median miss was 20%, which misses our bar of 15%, LAK's 20% and HSE06's 18%. r²SCAN's were 20 to 26% too small at three Ga, 43% at the one Zn, and up to 17% too large at three O. With semicore potentials, which we tried afterwards, its median miss was 18%. We found none at In or H, or in a film.", "series": "Quadrupole couplings: added H atoms in amorphous In–Ga–Zn oxide (In:Ga:Zn = 1:3:2)", "cell": {"name": "cell 8, site 146", "atoms_with_no_defect": "In12 Ga36 Zn24 O96", "side_Å": 12.84, "film's_density_g/cm³": 5.48}, "charge": "+1", "hydrogen_is": "a hydroxyl", "atoms_within_4_Å_of_the_defect_or_described_below,_by_their_numbers_in_this_cell,_xyz_in_Å": "H 168: 0.00 0.00 0.00; O 130: -0.80 0.24 -0.49; O 113: 0.72 -2.02 -0.29; Zn 52: -2.23 0.33 0.92; In 9: -0.75 -1.55 -1.78; Zn 68: -0.14 2.14 -1.46; O 79: -1.09 0.71 2.49; Ga 18: 0.06 -2.41 1.46; O 128: 1.07 -1.25 2.50; O 119: 1.73 1.75 -1.74; O 160: -1.76 -2.26 1.14; O 81: 0.30 -0.45 -3.20; O 163: 2.09 2.44 1.10; Zn 58: 2.12 0.12 -2.72; Ga 22: 0.28 0.03 3.54; Ga 31: 2.43 -2.46 -0.83; O 125: -2.91 2.11 0.21; O 114: -1.70 2.15 -2.56; O 138: 3.27 -1.07 -1.71; Ga 12: 2.84 2.55 -0.56; O 115: -0.27 3.90 -0.37; Ga 21: 2.81 1.40 2.41", "nuclei": [{"nucleus": "²H of atom 168", "is": "a hydroxyl's H", "neighbours_(and_how_many_O_each_metal_has)": "nearest O at 0.971 and 2.17 Å; its O has Zn at 2.01 Å (4 O), In at 2.21 Å (5 O), Zn at 2.23 Å (4 O)", "C_Q_MHz": {"r²SCAN": 0.283, "LAK": 0.283, "HSE06": 0.285}, "η": {"r²SCAN": 0.0, "LAK": 0.0, "HSE06": 0.01}}, {"nucleus": "¹⁷O of atom 130", "is": "a hydroxyl's O", "neighbours_(and_how_many_O_each_metal_has)": "Zn at 2.01 Å (4 O), In at 2.21 Å (5 O), Zn at 2.23 Å (4 O); H at 0.971 Å", "from_the_defect_Å": 0.97, "in_the_perfect_film": "Zn at 1.89 Å (4 O), Zn at 1.98 Å (4 O), In at 2.04 Å (5 O)", "moved_from_there_Å": 0.33, "in_the_perfect_film_in_r²SCAN": {"C_Q_MHz": 5.56, "η": 0.35}, "C_Q_MHz": {"r²SCAN": -5.65, "LAK": -6.0, "HSE06": -5.64}, "η": {"r²SCAN": 0.11, "LAK": 0.1, "HSE06": 0.13}}, {"nucleus": "¹¹⁵In of atom 9", "is": "the most changed metal within 4 Å", "neighbours": "O at 2.09, 2.09, 2.14, 2.18 and 2.21 Å; nearest metal Ga at 3.25 Å", "from_the_defect_Å": 2.48, "in_the_perfect_film": "O at 2.04, 2.12, 2.12, 2.14 and 2.24 Å; nearest metal Ga at 3.19 Å", "moved_from_there_Å": 0.06, "in_the_perfect_film_in_r²SCAN": {"C_Q_MHz": 256, "η": 0.79}, "C_Q_MHz": {"r²SCAN": 227, "LAK": 224, "HSE06": 238}, "η": {"r²SCAN": 0.08, "LAK": 0.08, "HSE06": 0.07}}], "other_atoms_within_4_Å": {"columns": "the atom (and its neighbours), its distance from the defect in Å, C_Q in MHz in the perfect film in r²SCAN, the same here in r²SCAN, LAK and HSE06, and η here in r²SCAN", "rows": ["O 113 (InGa2) 2.17 5.44 5.09 4.69 5.33 0.31", "Zn 52 (4 O) 2.44 -22.7 17.1 17.5 17.2 0.55", "Zn 68 (4 O) 2.59 24.8 -27.8 -28.2 -28.7 0.65", "O 79 (Ga2Zn) 2.81 5.57 5.50 5.05 5.75 0.05", "Ga 18 (4 O) 2.82 -10.7 14.6 14.8 15.1 0.69", "O 128 (Ga2Zn) 2.99 5.94 5.71 5.28 5.92 0.43", "O 119 (GaZn2) 3.01 4.50 4.71 4.35 4.86 0.42", "O 160 (Ga2Zn) 3.08 -3.30 -3.02 -2.84 -3.17 0.76", "O 81 (InZn2) 3.24 -2.57 2.71 -2.59 2.88 1.00", "O 163 (Ga2Zn) 3.40 5.40 5.23 4.79 5.48 0.35", "Zn 58 (4 O) 3.45 14.3 12.8 13.1 13.1 0.58", "Ga 22 (4 O) 3.55 10.6 11.1 11.1 11.6 0.82", "Ga 31 (4 O) 3.55 -7.7 5.6 5.5 5.8 0.97", "O 125 (In2Zn2) 3.60 -1.64 -1.74 -1.63 -1.81 0.27", "O 114 (InGaZn) 3.75 4.87 5.40 5.12 5.56 0.56", "O 138 (GaZn2) 3.84 4.48 4.42 4.05 4.62 0.38", "Ga 12 (4 O) 3.85 21.3 20.3 20.3 21.2 0.34", "O 115 (GaZn3) 3.92 -3.08 -2.83 -2.81 -2.90 0.71", "Ga 21 (4 O) 3.96 15.9 15.9 15.9 16.5 0.20"]}, "run_times": ["r²SCAN ground state, with core levels and field gradients, in VASP, 2 runs (168 to 169 atoms): 823 to 898 s each on 16 vCPUs (AMD EPYC, Intel Xeon).", "LAK ground state, with core levels and field gradients, in VASP (169 atoms): 810 s on 16 vCPUs (AMD EPYC).", "HSE06 ground state, with core levels and field gradients, in VASP (169 atoms): 2,993 s on 16 vCPUs (Intel Xeon)."]}